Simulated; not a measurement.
{"formula": "YAuS2", "space_group": "R-3m", "property": "point defect", "of": {"defect": "N on S's site"}, "method": {"name": "r²SCAN+rVV10 supercell at one k-point, searched from several starting structures in PBEsol, corrected for its size, and set against HSE06's band edges", "program": "VASP 6.6.1, with our DFT code for the band edges and the permittivity, and pydefect 0.10.1 for the correction", "known_error": "Twenty-four acceptors' levels were 0.26 eV from measured ones on average, and mostly too deep; formation energies were 0.5 eV off for Schottky and Frenkel pairs, nearly all in halides, and a like calculation of neutral oxygen vacancies was 0.8 eV off."}, "notes": ["Charges from +1 to −1 were calculated, in a supercell of 48 atoms whose images lie 11.2 Å apart. There, at one mean-value k-point, away from Γ, VASP relaxed eight defect structures with PBEsol, and then, with r²SCAN+rVV10, the best at each charge that the defect held. A relaxation stops, often at its first step in the second functional, once it is predicted to gain under 4 meV more in the first or 8 meV in the second, and that gain is counted. One that runs out of steps may have up to 50 meV left. The size correction (after Kumagai and Oba) uses a static permittivity of 9.0 to 10.0 by axis.", "Only the nearest neighbours are listed, so longer bonds may be left out.", "The remaining notes are on the crystal's structure and ground state.", "The gap in r²SCAN+rVV10 is typically 20 to 30% too narrow, by our tests.", "With spin–orbit coupling a gap in r²SCAN+rVV10 is usually too narrow, so it needn't be nearer the real one than the gap without."], "caution": "Some of these results are doubtful; see the notes after them.", "structure": {"cell": {"a": 4.06, "c": 22.081}, "sites": [["Y", "3a", 0, 0, 0], ["Au", "3b", 0, 0, 0.5], ["S", "6c", 0, 0, 0.3968]], "relaxed_in": "r²SCAN+rVV10", "starting_structure": "a calculated one from the Alexandria database"}, "values": {"stable_charges": null, "transition_levels": null, "formation_energy_with_fermi_level_at_valence_band_top_eV": null, "formation_energy_with_fermi_level_in_mid_gap_eV": null}, "ground_state": {"method": "r²SCAN+rVV10", "program": "our DFT code", "energy_above_hull_meV_per_atom": 78, "magnetic_order": "none"}, "notes_on_the_results": {"notes": ["The band edges are HSE06's, by our DFT code, 2.8 eV apart. Aligned by the mean electrostatic potential, HSE06's valence-band top lies 0.41 eV below r²SCAN+rVV10's, and its conduction-band bottom 0.28 eV above r²SCAN+rVV10's, whose gap is 2.06 eV with the supercell's settings. These values leave out spin–orbit coupling, which narrows the ground state's gap by 0.18 eV. Unless it is said below, a deep level stays put while those edges move, so its depth changes by that edge's shift.", "The defect's levels aren't settled, since at a charge of +1 the whole cell rearranged. Started from the same rearrangement, the perfect supercell gains nothing that matters in PBEsol, so the rearrangement is the defect's own, and reaches too far for this cell.", "The study goes on without counting those runs of the defect, so none of the numbers below is settled. That leaves no calculated state at a charge of +1, though one there may be stable. It may lie far lower, so any formation energy below may be far too high, and any charge beyond those that were calculated is a guess. As the Fermi level rises through the gap, the defect's charge goes from 0 to −1. (0/−1) lies 0.29 eV above the valence-band top and 2.47 eV below the conduction-band bottom: its hole traps itself on and around one Au (one with 1 N and 1 S neighbours), though it is at the point of spreading. That comes from the closed shell's own orbital, counted from the band edge, which avoids the self-interaction that spreads such a carrier. This level moves with that edge, so HSE06's shift is no part of its depth. In our tests a carrier that spreads this far over its neighbours came out 0.2 to 0.3 eV too deep in a cell of the usual size. So this acceptor may really be shallow.", "At a charge of −1, it has 1 Au at 2.07 Å and 3 Y at 2.25 Å, where S had 1 Au at 2.28 Å and 3 Y at 2.73 Å, and lies 0.3 Å off the site. At a charge of 0 the defect has the trapped hole. 32% of its orbital is on one Au, with 24% on one N and 8% on one Y nearby. The Au's bond to N, of 2.07 Å, shortens by 0.07 Å, and its bond to S, of 2.40 Å, shortens by 0.03 Å. Farther out, three Y at 3.59 Å move most, by 0.09 Å.", "Formation energy, not settled: 2.62 eV with the Fermi level in mid-gap (3.71 eV at the valence-band top and 1.24 eV at the conduction-band bottom), under the conditions of growth that favour the defect most, with chemical potentials, counted from the elements at 0 K, of −1.03 eV for N and −0.18 eV for S, in equilibrium with elemental Au, N₂ gas at 1000 K and 1 bar and solid AuS from our own calculations. These energies put the crystal 78 meV per atom above its competing phases of other formulas, so it is taken as level with them, which narrows the chemical potentials' range or fixes them.", "At a charge of 0 the defect can capture an electron from the conduction-band bottom, which frees 2.47 eV. Its luminescence isn't settled, since its levels aren't, so these numbers are only for information. The atoms then move, by 2.6 amu^½ Å in mass-weighted distance, and give 0.37 eV to phonons, so the emission peaks at 2.10 eV. Of that relaxation, 0.13 eV is the correction for the cell's size, mostly for the ions' polarisation beyond it. The motion and its forces are only those within the cell. By the forces that set off that motion, the phonons' mean energy is 48 meV, and so the Huang–Rhys factor is 7.6. That makes the band 0.32 eV wide at half its height in the cold, and 0.37 eV at 300 K. The two states' parabolas cross 3.0 eV up, which is the classical barrier to capture without light. Any error in HSE06's gap passes into these energies.", "At a charge of +1 at least one starting structure didn't settle, or rearranged the whole cell, and is left out.", "These further numbers aren't settled. A state at a charge of +1 isn't counted, since the whole cell rearranged. If it is counted, then by r²SCAN+rVV10's own states, at +1 and −1, without the trapped one, the uncounted state at a charge of +1 misses being stable by 0.04 eV.", "The remaining notes are on the crystal's structure and ground state.", "Another structure of this formula, one built by analogy with a form of YCuS₂, in space group Pnma, lies 37 meV per atom below the crystal."]}, "run_times": {"this_property": ["Our DFT code, r²SCAN single point, 2 runs (4 atoms): 4 s (100 k-points) and 7 s (400 k-points) on 4 vCPUs (AMD EPYC).", "Our DFT code, r²SCAN single point with band energies, 4 runs (4 atoms): from 5 s (100 k-points, bands at 18 k-points) to 7 s (196 k-points, bands at 4 k-points) on 4 vCPUs, summing to 24 s.", "Our DFT code, HSE06 single point with band energies (4 atoms, 100 k-points, bands at 4 k-points): 24 s on 16 vCPUs (Intel Xeon).", "Our DFT code, r²SCAN DFPT Γ-point phonons, permittivity and Born charges with their ground state (4 atoms, 196 k-points, further k-points of its own for the field's response): 47 s on 4 vCPUs (Intel Xeon).", "pydefect, finite-size charge corrections, 12 runs: 2 to 3 s each on 4 vCPUs (AMD EPYC), summing to 25 s.", "Its runs, timed or not, include those on the perfect crystal, and any on an element, but not those behind its hull of competing phases."]}}